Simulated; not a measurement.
{"property": "core-level binding energies and their shifts (XPS)", "surface": "hydroxylated monoclinic HfO₂(-111), with 2.3 terminal OH and 2.3 bridging OH per nm²", "species": "MoO2Cl2 (dichlorodioxomolybdenum), adsorbed whole. 1 of its O is bonded to 1 Hf of the surface; 1 of its Cl is bonded to 1 Hf of the surface; its Mo is bonded to 2 O of the surface.", "structure_from": "r²SCAN+rVV10 in our DFT code relaxed it, after a search with a learned potential. It's the lowest structure found in which the adsorbate stays whole, and its reactions, which may lead lower, weren't searched for. In that functional it lies at -2.41 eV from the clean slab and the free adsorbate.", "series": ["Core levels after adsorption of compounds of Mo on hydroxylated monoclinic HfO₂(-111), with 2.3 terminal OH and 2.3 bridging OH per nm², changing the ligands", "Core levels after adsorption of MoO2Cl2 on hydroxylated crystalline oxides, changing the oxide", "Core levels after adsorption of MoO2Cl2 on hydroxylated HfO₂, changing its form and face", "Core levels after adsorption of MoO2Cl2 on the metals, nitrides and oxides that meet in selective deposition, changing the surface", "Core levels after adsorption of MoO2Cl2 on monoclinic HfO₂(-111), changing how the surface is ended"], "slab": "The slab was cut from the bulk crystal, with 3 trilayers, of which the lowest is held. Water was split on it, at places that were sought with the learned potential PET-MAD and ranked in r²SCAN+rVV10. Its back has the same ending, which is held too. Here its cell has 12 H, 80 O, 36 Hf, Mo and 2 Cl in all, on 1.31 nm², which makes 0.76 of the added species per nm². A terminal OH can lean over to bridge two Hf at almost no change of energy, so an adsorbate can move it. On the like face of ZrO₂ every OH is bridging.", "definition": "A binding energy is the energy that takes one electron out of that atom's core shell, with the other electrons relaxed and the nuclei held, as in the main line of an X-ray photoelectron spectrum (XPS). It counts from the clean face's vacuum level, with the substrate's own lines held where they are on the clean face, as spectra are aligned in practice. A measured spectrum counts from the sample's Fermi level, and so lies several eV lower, so it's the distances between the lines here, the substrate's included, that compare with one. A shift is this line less the other, so that a positive one is a higher binding energy. Its initial-state part is the change in the depth of the shell's Kohn–Sham level without a hole, and its final-state part is the rest, which is negative where the hole is better screened. Satellites, multiplets and vibrations are left out.", "method": "Plane-wave PAW DFT in VASP 6.6.1, in r²SCAN, HSE06 and PBEsol, all on that one structure, with a cutoff of 450 eV, real-space projectors, Gaussian smearing of 0.05 eV, the Γ point, and the Coulomb kernel cut off across the vacuum. The PAW files are H, O, Hf_sv_GW, Mo_sv and Cl_GW. Each energy is the difference of two self-consistent total energies, with and without the hole (ΔSCF). The hole is spherical and has no spin, and the rest of the core is frozen. The runs have no spin. The electron leaves the slab. Our own classical correction turns the thin slab, with a hole in every cell, into a thick solid with one hole. It treats the hole as a charge in a layered dielectric (after Komsa and Pasquarello, Phys. Rev. Lett. 110, 095505, 2013), whose permittivity is the slab's own answer to a field in r²SCAN. With a hole the bands' fillings are held, with few or no empty bands, so VASP's warnings of too few bands and of their order are expected. The energy is minimised until a step gains under 3 meV, or for at most 16 steps (twice, if those still gain over 30), in PBEsol from the ground state's orbitals, and then in each other functional from the last one's. That aims at the state which grows out of the ground state, though where the hole pulls an empty level down, electrons can drift into it. Charges are Bader's, from critic2, and count the hole's own. They're only a rough guide to a shift, since a hole makes its atom's basin swell, and the border between two atoms of one element moves easily. So a species' gain of Bader electrons overstates what the hole draws from the slab, most of all where its atom is bonded to the surface. A bond here is a distance within about 0.4 Å of the sum of two covalent radii.", "scale": "", "known_errors": "Our lab check was on OH, water and small molecules on oxides, half of them on TiO₂. r²SCAN missed 14 measured shifts between two lines of one element in one sample by 0.30 eV on average, or 11% of their mean size (HSE06 by 0.31 eV and PBEsol by 0.29 eV), and by 1.1 at most, and had the right sign in 14 of the 14 of 0.2 eV or more. It missed 4 distances between lines of unlike elements by 0.34 eV on average, or 0.16% (HSE06 by 0.26 eV and PBEsol by 0.53 eV), and by 0.5 at most. That met our own marks. It had no case like this one, with such a species on this sort of substrate, so these values' errors may be larger. A transition metal's own line in a compound is less sure: r²SCAN missed 6 measured shifts of Ti, Cr, Fe and Co between gases by 0.45 eV on average, or 18% (HSE06 by 0.30 eV). The scale of Mo and Hf is set in a metallic crystal, and carries over to other materials less well. On such scales r²SCAN's binding energies of gases were off from measurements by -0.1 to +0.1 eV for Sn, -1.2 to -0.3 eV for Ti, -1.1 to -0.3 eV for Cr, +0.3 to +0.4 eV for Fe and +0.2 to +0.9 eV for Co (at most 0.3%), and no other element was tested. A distance between such a line and another element's has that error too, and shifts between like compounds should be surer. On the molecules by which we chose the PAW files, r²SCAN's shifts differed on average from those of all-electron PySCF, whose whole core relaxes, by 0.17 eV for Mo (3%; 4 molecules; 0.04 eV in the final-state part alone), 0.09 eV for Cl (3%; 7 molecules; 0.03 eV in the final-state part alone), 0.03 eV for O (2%; 8 molecules; 0.05 eV in the final-state part alone) and 0.04 eV for Hf (2%; 3 molecules; 0.25 eV in the final-state part alone). In tests on a few insulators and semiconductors, a line moved by 0.03 eV on average and 0.16 at most with the holes twice as far apart, at the same coverage (21 holes, in PBEsol); by 0.03 eV on average and 0.10 at most with a thicker slab (9 holes, in PBEsol); by 0.01 eV on average and 0.08 at most with a finer k-mesh (15 holes, in PBEsol); by 0.03 eV on average and 0.13 at most with a cutoff of 600 eV and exact projectors (9 holes, in r²SCAN). Between our thin slabs of one compound, the distance of the substrate's own lines from each other varies by up to about 0.4 eV (0.7 in SrTiO₃). No shift of a surface species from a free molecule was checked against measurements, and such a one also has the error of the face's vacuum level. The lines are for this coverage, and include the field of the species in the other cells. In three PBEsol tests outside metals, a quarter of the coverage moved a line by 0.14 to 0.37 eV, or 14 to 27% of the species' change to the vacuum level. A line also depends on its structure: bonds 0.02 Å shorter moved one molecule's Hf 4f by 0.22 eV.", "substrate": {"about": "Its own lines are of a hole on one atom near the clean slab's middle, which is only 5 Å under its outermost atoms, moved by their initial-state shifts to the mean of that element's atoms there.", "binding_energy_eV": {"Hf 4f7/2": {"r²SCAN": 21.33, "HSE06": 21.31, "PBEsol": 20.97}, "O 1s": {"r²SCAN": 535.2, "HSE06": 535.2, "PBEsol": 535.35}}, "standard_deviation_of_those_atoms'_levels_in_r²SCAN_eV": {"Hf": 0.05, "O": 0.21}, "electronic_permittivity_in_the_slab's_middle_in_r²SCAN": 4.5, "change_of_the_vacuum_level_from_the_clean_face's_in_r²SCAN_eV": 0.51}, "lines": [{"line": "Mo 3d5/2", "atom": "Mo1", "which_is": "Mo in MoO2Cl2, bonded to 2 O and 2 Cl, and to 2 O of the surface", "atoms_like_it_with_itself": 1, "bond_lengths_ang": {"O": [1.67, 1.75], "Cl": [2.3, 2.53], "surface O": [2.06, 2.28]}, "height_over_the_clean_face's_outermost_heavy_atom_ang": 0.9, "doubt": "Its energy was slow to settle, probably as electrons drifted into a level that the hole pulls down. So every functional's value may include some or all of that transfer, and a measured line may be split, or lie higher. The functionals differ by over 1 eV, which is far more than usual.", "binding_energy_eV": {"r²SCAN": 237.53, "HSE06": 238.32, "PBEsol": 237.0}, "shifts": [{"from": "free MoO2Cl2's Mo bonded to 2 O and 2 Cl", "eV": {"r²SCAN": -2.09, "HSE06": -1.95, "PBEsol": -2.14}, "initial-state_part_in_r²SCAN_eV": -0.32, "final-state_part_in_r²SCAN_eV": -1.77}], "in_r²SCAN": {"bader_charge_without_and_with_the_hole_e": [2.6, 2.27], "species'_gain_of_bader_electrons_with_the_hole": 0.47, "correction_for_the_hole's_images_already_included_eV": 2.63}}, {"line": "Cl 2p3/2", "atom": "Cl2", "which_is": "Cl in MoO2Cl2, bonded to Mo, and to Hf of the surface", "atoms_like_it_with_itself": 1, "bond_lengths_ang": {"Mo": [2.53], "surface Hf": [2.63]}, "height_over_the_clean_face's_outermost_heavy_atom_ang": 0.8, "binding_energy_eV": {"r²SCAN": 203.73, "HSE06": 203.78, "PBEsol": 203.75}, "shifts": [{"from": "free MoO2Cl2's Cl bonded to Mo", "eV": {"r²SCAN": -2.82, "HSE06": -2.81, "PBEsol": -2.82}, "initial-state_part_in_r²SCAN_eV": -1.5, "final-state_part_in_r²SCAN_eV": -1.32}], "in_r²SCAN": {"bader_charge_without_and_with_the_hole_e": [-0.63, 0.04], "species'_gain_of_bader_electrons_with_the_hole": 0.22, "correction_for_the_hole's_images_already_included_eV": 2.6}}, {"line": "O 1s", "atom": "O3", "which_is": "O in MoO2Cl2, bonded to Mo, and to Hf of the surface", "atoms_like_it_with_itself": 1, "bond_lengths_ang": {"Mo": [1.75], "surface Hf": [2.17]}, "height_over_the_clean_face's_outermost_heavy_atom_ang": 0.4, "binding_energy_eV": {"r²SCAN": 535.92, "HSE06": 535.96, "PBEsol": 536.0}, "shifts": [{"from": "the substrate's own line", "eV": {"r²SCAN": 0.72, "HSE06": 0.76, "PBEsol": 0.65}, "initial-state_part_in_r²SCAN_eV": 0.97, "final-state_part_in_r²SCAN_eV": -0.25}, {"from": "free MoO2Cl2's O bonded to Mo", "eV": {"r²SCAN": -2.47, "HSE06": -2.48, "PBEsol": -2.47}, "initial-state_part_in_r²SCAN_eV": -1.02, "final-state_part_in_r²SCAN_eV": -1.45}], "in_r²SCAN": {"bader_charge_without_and_with_the_hole_e": [-0.94, -0.63], "species'_gain_of_bader_electrons_with_the_hole": 0.29, "correction_for_the_hole's_images_already_included_eV": 2.63}}, {"line": "Cl 2p3/2", "atom": "Cl4", "which_is": "Cl in MoO2Cl2, bonded to Mo", "atoms_like_it_with_itself": 1, "bond_lengths_ang": {"Mo": [2.3]}, "height_over_the_clean_face's_outermost_heavy_atom_ang": 2.8, "binding_energy_eV": {"r²SCAN": 204.04, "HSE06": 204.11, "PBEsol": 204.07}, "shifts": [{"from": "free MoO2Cl2's Cl bonded to Mo", "eV": {"r²SCAN": -2.51, "HSE06": -2.48, "PBEsol": -2.5}, "initial-state_part_in_r²SCAN_eV": -1.24, "final-state_part_in_r²SCAN_eV": -1.27}], "in_r²SCAN": {"bader_charge_without_and_with_the_hole_e": [-0.49, 0.12], "species'_gain_of_bader_electrons_with_the_hole": 0.26, "correction_for_the_hole's_images_already_included_eV": 2.84}}, {"line": "O 1s", "atom": "O5", "which_is": "O in MoO2Cl2, bonded to Mo", "atoms_like_it_with_itself": 1, "bond_lengths_ang": {"Mo": [1.67]}, "height_over_the_clean_face's_outermost_heavy_atom_ang": 1.6, "binding_energy_eV": {"r²SCAN": 535.96, "HSE06": 536.07, "PBEsol": 536.0}, "shifts": [{"from": "the substrate's own line", "eV": {"r²SCAN": 0.75, "HSE06": 0.87, "PBEsol": 0.65}, "initial-state_part_in_r²SCAN_eV": 1.12, "final-state_part_in_r²SCAN_eV": -0.37}, {"from": "free MoO2Cl2's O bonded to Mo", "eV": {"r²SCAN": -2.44, "HSE06": -2.37, "PBEsol": -2.47}, "initial-state_part_in_r²SCAN_eV": -0.87, "final-state_part_in_r²SCAN_eV": -1.57}], "in_r²SCAN": {"bader_charge_without_and_with_the_hole_e": [-0.72, -0.49], "species'_gain_of_bader_electrons_with_the_hole": 0.34, "correction_for_the_hole's_images_already_included_eV": 2.66}}, {"line": "Hf 4f7/2", "atom": "Hf6", "which_is": "surface Hf bonded to 6 O, and to O of the species", "atoms_like_it_with_itself": 1, "bond_lengths_ang": {"O": [2.05, 2.06, 2.11, 2.13, 2.24, 2.29], "species O": [2.17]}, "height_over_the_clean_face's_outermost_heavy_atom_ang": -1.8, "binding_energy_eV": {"r²SCAN": 21.41, "HSE06": 21.39, "PBEsol": 21.04}, "shifts": [{"from": "the substrate's own line", "eV": {"r²SCAN": 0.08, "HSE06": 0.09, "PBEsol": 0.07}, "initial-state_part_in_r²SCAN_eV": 0.04, "final-state_part_in_r²SCAN_eV": 0.04}], "in_r²SCAN": {"bader_charge_without_and_with_the_hole_e": [2.65, 2.81], "correction_for_the_hole's_images_already_included_eV": 2.37}}, {"line": "O 1s", "atom": "O7", "which_is": "surface O bonded to 3 Hf, and to Mo of the species", "atoms_like_it_with_itself": 1, "bond_lengths_ang": {"Hf": [2.27, 2.29, 2.33], "species Mo": [2.06]}, "height_over_the_clean_face's_outermost_heavy_atom_ang": -1.1, "binding_energy_eV": {"r²SCAN": 535.49, "HSE06": 535.52, "PBEsol": 535.62}, "shifts": [{"from": "the substrate's own line", "eV": {"r²SCAN": 0.28, "HSE06": 0.32, "PBEsol": 0.27}, "initial-state_part_in_r²SCAN_eV": 0.42, "final-state_part_in_r²SCAN_eV": -0.14}], "in_r²SCAN": {"bader_charge_without_and_with_the_hole_e": [-1.28, -0.81], "correction_for_the_hole's_images_already_included_eV": 2.49}}, {"line": "Hf 4f7/2", "atom": "Hf8", "which_is": "surface Hf bonded to 6 O, and to Cl of the species", "atoms_like_it_with_itself": 1, "bond_lengths_ang": {"O": [2.0, 2.08, 2.13, 2.14, 2.19, 2.27], "species Cl": [2.63]}, "height_over_the_clean_face's_outermost_heavy_atom_ang": -1.6, "binding_energy_eV": {"r²SCAN": 21.51, "HSE06": 21.5, "PBEsol": 21.13}, "shifts": [{"from": "the substrate's own line", "eV": {"r²SCAN": 0.18, "HSE06": 0.2, "PBEsol": 0.16}, "initial-state_part_in_r²SCAN_eV": 0.11, "final-state_part_in_r²SCAN_eV": 0.07}], "in_r²SCAN": {"bader_charge_without_and_with_the_hole_e": [2.64, 2.77], "correction_for_the_hole's_images_already_included_eV": 2.38}}, {"line": "O 1s", "atom": "O9", "which_is": "surface O bonded to H and Hf, and to Mo of the species", "atoms_like_it_with_itself": 1, "bond_lengths_ang": {"H": [0.96], "Hf": [2.12], "species Mo": [2.28]}, "hydrogen_bonds": ["accepted from O, 2.02 Å from the H"], "height_over_the_clean_face's_outermost_heavy_atom_ang": 0.1, "binding_energy_eV": {"r²SCAN": 536.81, "HSE06": 536.83, "PBEsol": 536.83}, "shifts": [{"from": "the substrate's own line", "eV": {"r²SCAN": 1.61, "HSE06": 1.64, "PBEsol": 1.48}, "initial-state_part_in_r²SCAN_eV": 0.67, "final-state_part_in_r²SCAN_eV": 0.94}], "in_r²SCAN": {"bader_charge_without_and_with_the_hole_e": [-1.3, -0.82], "correction_for_the_hole's_images_already_included_eV": 2.55}}], "agreement_of_the_functionals": {"shifts_whose_sign_they_agree_on": 10, "shifts_whose_sign_they_disagree_on": 0, "other_shifts_within_0.1_eV_of_zero_in_one_or_more": 1, "their_mean_span": "0.08 eV, or 6% of the shifts' mean size"}, "clean_face's_top_atoms'_binding_energies_in_r²SCAN_eV": ["O bonded to H and Hf, 0.0 Å deep: 535.96", "Hf bonded to 7 O, 1.9 Å deep: 21.28", "Hf bonded to 7 O, 2.2 Å deep: 21.59", "O bonded to H and 2 Hf, 0.6 Å deep: 536.22", "O bonded to 3 Hf, 1.3 Å deep: 534.75", "O bonded to 3 Hf, 1.2 Å deep: 535.15", "Hf bonded to 6 O, 1.9 Å deep: 21.52", "O bonded to 4 Hf, 2.8 Å deep: 535.51", "O bonded to 3 Hf, 2.0 Å deep: 534.75", "O bonded to 3 Hf, 1.7 Å deep: 535.11", "O bonded to 3 Hf, 3.2 Å deep: 535.19"], "structure": {"about": "In Å, with z along the outward normal. The atoms with lines are numbered, and the rest of the species and the slab's nearest atoms follow.", "cell_ang": [[11.87, 0.0, 0.0], [-4.945, 11.033, 0.0], [0.0, 0.0, 24.0]], "atoms": ["Mo1 0.00 0.00 0.00", "Cl2 -0.21 2.52 -0.10", "O3 0.22 -1.64 -0.55", "Cl4 -1.21 -0.16 1.95", "O5 1.49 0.31 0.69", "Hf6 0.41 -1.75 -2.71", "O7 0.03 0.40 -2.02", "Hf8 0.91 2.45 -2.48", "O9 -2.13 0.21 -0.79", "H -2.78 0.48 -0.14", "O 2.16 3.95 -2.89", "H -3.12 -1.52 -1.08", "O 0.43 -1.87 -4.76", "O 1.50 -3.49 -2.89", "O 1.83 1.36 -3.99", "O 2.40 -1.09 -2.62", "Hf -2.12 0.80 -2.83", "O -0.88 -3.34 -2.13", "O 2.64 1.60 -1.56", "O -0.87 2.33 -3.65", "O -0.17 4.33 -2.19", "O -1.62 -1.16 -3.45", "H 3.14 2.30 -1.06", "O -4.08 0.26 -2.74", "O -3.69 -2.17 -1.53", "O -3.19 2.61 -2.62", "Hf 3.49 -2.91 -2.83", "Hf 3.59 0.53 -3.11", "Hf 0.23 -5.10 -2.59", "Hf -2.64 -3.19 -3.14", "Hf 1.06 5.81 -2.87", "Hf -1.32 -1.06 -5.60", "Hf -1.97 4.22 -3.13"]}, "run_times": ["the ground state of a slab in VASP, in PBEsol and then r²SCAN and then HSE06, with its answer to a field (131 atoms): 4,035 s on 16 vCPUs (Intel Xeon).", "a core hole of a slab in VASP, in PBEsol and then r²SCAN and then HSE06, 9 runs (131 atoms): 1,646 to 4,012 s each on 16 vCPUs (AMD EPYC, Intel Xeon)."]}